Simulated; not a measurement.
{"material": "amorphous SiO₂/largely crystalline HfO₂ with an oxide layer of 50% Lu and 50% Y", "family": "dipole layers between amorphous silica and largely crystalline hafnia", "design": {"dopant": "Lu", "codopant": "Y", "share": 50}, "added_cations_1e14_per_cm2": {"Lu": 3.63, "Y": 3.63}, "method": "Learned potentials made this structure. NEP89 quenched the two films, and PET-MAD relaxed them, and then, with every mass set to 25 u, melted the middle of the stack at 5000 K, held it at 3200 K for 4.5 ps, cooled it to 1400 K in 9 ps and then to 100 K, and relaxed it. r²SCAN at 500 eV (PAW, Γ point, dipole correction) then relaxed it for up to 12 steps, towards 0.12 eV/Å. Atoms tagged 0 stayed where the potentials put them, and those tagged 2 moved as one body. The undoped stacks' and crystalline oxides' values were calculated beforehand in the DFT code, with the same PAW files. A threshold shift is the vacuum step of a blank, which is the same stack with a layer of HfO₂, less this stack's.", "check_against_measurements": "This method missed its check: for six elements, differences between mean shifts were 0.32 V off, where 0.25 was allowed and predicting no change gives 0.44. That supports a large change's direction, and not its size. The other quantities are unchecked. No measured shift was compared for Lu. Measured with Y alone, in other stacks: −0.14 V for 0.1 nm of its oxide, and −0.22 V for 0.7 nm (Zheng et al., IEEE Transactions on Electron Devices, 2022).", "limits": "There is no silicon channel, gate metal or fixed charge, and the layer was put at the interface by hand. The potentials have no explicit long-range electrostatics. PET-MAD's energies favour large dipoles more than r²SCAN's do, so it probably exaggerates differences between layers. The slab's free faces can set its gap. The melt's height is fixed by an assumed volume for each oxide, which the added thickness mostly repeats.", "note": "This is one small glass. Its step scatters from glass to glass by 0.6 to 1.2 V, depending on the layer, so only the mean of many is a prediction. A state's shares are as the DFT code divides it among the atoms, and another division would give other shares.", "zero_of_the_shifts": "The blank only adds HfO₂ to HfO₂, which should shift nothing, yet its vacuum step lies 0.26 ± 0.05 V from that of the stack with no layer, for an unknown cause. So the zero of these shifts is unsure by about that much, and those from the blank were mostly more negative than the measured ones.", "threshold_shift_of_all_cells_V": {"mean": -0.373, "standard_error": 0.077, "cells": 128, "mean_from_the_stack_with_no_layer": -0.108}, "r2SCAN": {"vacuum_step_hafnia_less_silica_eV": -0.798, "slab_gap_eV": 3.878, "highest_filled_state_shares": {"O": 0.95, "Si": 0.0, "Hf": 0.05, "Lu": 0.0, "Y": 0.0}, "lowest_empty_state_shares": {"O": 0.48, "Si": 0.01, "Hf": 0.34, "Lu": 0.03, "Y": 0.14}, "threshold_shift_V": -0.828, "largest_force_left_eV_per_angstrom": 0.417, "dopants": {"Lu": {"effective_coordination_number": 5.06, "oxygen_bond_angstrom": 2.202, "share_of_its_oxygens_on_Si": 0.44, "share_of_its_oxygens_on_Hf": 0.61}, "Y": {"effective_coordination_number": 5.46, "oxygen_bond_angstrom": 2.275, "share_of_its_oxygens_on_Si": 0.45, "share_of_its_oxygens_on_Hf": 0.68}}, "Si_O_Si_bridges": 41, "oxygens_on_one_Si": 14, "O_O_bonds": 0}, "structure_from_the_learned_potentials": {"cell_angstrom": [10.5, 10.5, 29.0], "elements": "O Si O O O O O O O O O O O Si Si Si O O Si Si O O O O Si Si O Si Si O Si O Si O O O O Si O Si Si O O O Si O O O O O Si O O O O O O O Si O Si O Si O O Si Si Si Si O O O O Hf O O O Hf O O O Hf O O Hf O O Hf Hf O O Hf O O O O Hf O O O O Hf Hf O Hf O Hf Hf O Hf O O O Hf O O Hf O O Hf O O O Hf Hf O Hf O O O O Hf Hf O O Hf O O O O O Hf O O O O Lu O O Lu O O Y Lu Lu O O O Y O O Y O Y", "tags": "10011000111011110011001000001110011011000111110101101001111000011100110012112122211122112221111112212122222121121222112122112111221221122111222111111111111111111111", "positions_angstrom": [[1.466, 0.851, 14.121], [8.002, 7.991, 6.078], [7.133, 3.147, 7.449], [7.672, 6.881, 9.61], [3.367, 4.124, 10.486], [8.863, 3.274, 5.542], [6.727, 7.056, 5.692], [1.797, 2.548, 8.528], [0.928, 5.232, 10.158], [3.584, 0.974, 12.382], [5.734, 5.435, 10.438], [3.029, 1.208, 6.614], [0.773, 9.94, 11.768], [4.715, 10.378, 12.166], [9.526, 2.97, 11.907], [5.413, 8.803, 14.904], [7.755, 9.486, 5.417], [6.931, 1.698, 5.193], [4.805, 4.405, 11.228], [4.668, 3.873, 14.189], [6.109, 5.636, 7.825], [7.339, 0.576, 7.553], [0.041, 2.443, 10.669], [2.779, 5.827, 8.43], [5.842, 5.8, 6.238], [6.678, 1.872, 8.32], [9.803, 2.257, 7.997], [6.895, 0.259, 5.994], [3.844, 8.836, 9.497], [1.454, 4.723, 12.653], [0.312, 5.415, 11.672], [10.271, 7.116, 8.21], [10.006, 3.238, 6.679], [0.588, 0.319, 9.304], [5.544, 2.993, 11.335], [5.298, 10.439, 5.996], [6.706, 7.818, 15.085], [6.723, 1.92, 11.321], [10.113, 4.796, 7.125], [2.876, 5.554, 6.83], [8.895, 7.682, 8.868], [7.233, 1.85, 9.795], [8.068, 2.341, 12.088], [4.358, 9.444, 10.896], [0.7, 9.441, 10.169], [10.311, 2.55, 13.246], [8.03, 8.326, 7.663], [3.084, 6.603, 11.001], [1.516, 6.285, 6.245], [3.166, 3.242, 14.412], [0.841, 9.967, 13.403], [4.183, 9.732, 8.162], [6.187, 0.526, 11.878], [0.881, 2.665, 6.03], [4.234, 6.1, 6.107], [9.749, 8.682, 9.921], [9.96, 9.93, 14.262], [2.156, 8.792, 9.672], [2.524, 5.495, 9.986], [3.01, 3.944, 6.637], [10.464, 6.344, 6.786], [6.355, 4.455, 5.422], [4.367, 0.51, 7.2], [9.42, 4.577, 11.724], [4.298, 2.234, 16.678], [6.1, 6.468, 9.242], [2.219, 2.569, 6.948], [7.271, 3.165, 5.837], [0.404, 1.902, 9.142], [4.932, 7.606, 9.203], [9.401, 7.14, 5.78], [5.075, 1.674, 8.102], [0.644, 9.96, 19.491], [9.239, 10.028, 23.38], [2.26, 4.212, 19.539], [7.623, 5.327, 18.478], [5.738, 8.565, 21.986], [3.761, 5.98, 16.357], [2.239, 0.788, 21.8], [2.239, 3.313, 21.988], [7.489, 0.822, 23.755], [5.816, 6.152, 19.615], [0.586, 1.972, 20.088], [8.091, 7.54, 17.326], [7.488, 7.446, 22.276], [3.987, 6.073, 23.747], [5.315, 6.687, 17.616], [7.363, 3.309, 18.553], [2.239, 10.03, 23.381], [3.99, 8.881, 23.807], [9.237, 0.782, 21.796], [2.252, 0.538, 19.755], [7.298, 7.323, 20.175], [2.965, 4.483, 17.243], [3.983, 1.967, 20.152], [9.693, 0.21, 17.235], [6.219, 1.756, 15.942], [3.989, 0.822, 23.751], [2.239, 8.563, 21.989], [2.602, 7.318, 17.643], [5.739, 6.039, 21.794], [2.132, 6.204, 19.513], [3.988, 2.198, 22.28], [9.238, 3.308, 21.991], [5.739, 4.782, 23.376], [7.486, 3.632, 23.806], [3.987, 7.449, 22.278], [1.788, 8.334, 15.893], [7.488, 8.88, 23.803], [9.494, 0.576, 19.212], [7.866, 0.838, 15.354], [0.49, 3.629, 23.806], [7.038, 3.515, 16.591], [5.74, 10.031, 23.38], [9.24, 8.56, 21.988], [0.486, 6.07, 23.756], [6.066, 0.52, 19.785], [3.983, 6.995, 20.03], [9.242, 6.032, 21.795], [0.699, 3.313, 18.431], [2.233, 6.037, 21.797], [3.989, 3.632, 23.806], [2.11, 6.293, 15.15], [7.196, 6.03, 16.367], [0.488, 7.443, 22.281], [0.245, 5.32, 18.153], [3.916, 3.112, 18.489], [9.268, 2.638, 18.465], [0.489, 8.879, 23.807], [7.488, 6.073, 23.747], [4.174, 10.054, 19.408], [2.238, 4.781, 23.379], [7.488, 2.195, 22.281], [0.591, 7.211, 20.136], [5.549, 10.009, 16.029], [0.489, 2.194, 22.28], [5.738, 3.315, 21.985], [7.733, 10.058, 19.405], [7.355, 2.096, 20.225], [4.088, 7.955, 15.453], [5.741, 0.789, 21.799], [9.239, 4.78, 23.38], [0.486, 0.82, 23.751], [6.16, 1.599, 18.104], [0.355, 6.922, 12.203], [4.517, 4.781, 12.802], [9.817, 1.544, 15.146], [1.821, 8.74, 13.871], [5.023, 9.359, 13.44], [2.464, 1.651, 15.953], [8.758, 5.455, 15.443], [5.724, 2.671, 14.229], [2.088, 2.532, 12.606], [2.319, 6.773, 12.929], [0.226, 5.428, 15.98], [10.498, 7.72, 16.208], [2.563, 9.998, 16.685], [5.158, 5.067, 15.248], [4.3, 8.901, 17.645], [5.463, 4.198, 19.196], [2.19, 1.846, 18.146], [8.659, 9.16, 15.975], [0.594, 3.036, 16.315], [9.152, 6.871, 19.147]]}, "structure_after_r2SCAN": {"cell_angstrom": [10.5, 10.5, 29.0], "elements": "O Si O O O O O O O O O O O Si Si Si O O Si Si O O O O Si Si O Si Si O Si O Si O O O O Si O Si Si O O O Si O O O O O Si O O O O O O O Si O Si O Si O O Si Si Si Si O O O O Hf O O O Hf O O O Hf O O Hf O O Hf Hf O O Hf O O O O Hf O O O O Hf Hf O Hf O Hf Hf O Hf O O O Hf O O Hf O O Hf O O O Hf Hf O Hf O O O O Hf Hf O O Hf O O O O O Hf O O O O Lu O O Lu O O Y Lu Lu O O O Y O O Y O Y", "tags": "10011000111011110011001000001110011011000111110101101001111000011100110012112122211122112221111112212122222121121222112122112111221221122111222111111111111111111111", "positions_angstrom": [[1.557, 0.798, 13.867], [8.002, 7.991, 6.078], [7.133, 3.147, 7.449], [7.68, 6.876, 9.606], [3.374, 4.074, 10.476], [8.863, 3.274, 5.542], [6.727, 7.056, 5.692], [1.797, 2.548, 8.528], [0.965, 5.184, 10.191], [3.654, 1.03, 12.202], [5.743, 5.43, 10.411], [3.029, 1.208, 6.614], [0.898, 9.859, 11.674], [4.739, 10.385, 12.023], [9.536, 2.978, 11.893], [5.48, 8.648, 14.641], [7.755, 9.486, 5.417], [6.931, 1.698, 5.193], [4.848, 4.347, 11.153], [4.825, 3.646, 14.04], [6.109, 5.636, 7.825], [7.339, 0.576, 7.553], [0.053, 2.423, 10.664], [2.779, 5.827, 8.43], [5.842, 5.8, 6.238], [6.678, 1.872, 8.32], [9.803, 2.257, 7.997], [6.895, 0.259, 5.994], [3.824, 8.783, 9.436], [1.417, 4.707, 12.727], [0.326, 5.418, 11.688], [10.271, 7.116, 8.21], [10.006, 3.238, 6.679], [0.625, 0.302, 9.255], [5.589, 2.94, 11.16], [5.298, 10.439, 5.996], [6.793, 7.689, 14.648], [6.775, 1.877, 11.255], [10.113, 4.796, 7.125], [2.876, 5.554, 6.83], [8.895, 7.682, 8.868], [7.34, 1.844, 9.748], [8.087, 2.325, 12.067], [4.292, 9.394, 10.839], [0.727, 9.404, 10.094], [10.324, 2.594, 13.239], [8.03, 8.326, 7.663], [3.149, 6.545, 10.983], [1.516, 6.285, 6.245], [3.278, 3.138, 14.231], [0.946, 9.881, 13.303], [4.183, 9.732, 8.162], [6.232, 0.45, 11.696], [0.881, 2.665, 6.03], [4.234, 6.1, 6.107], [9.748, 8.691, 9.896], [10.091, 9.822, 14.146], [2.14, 8.704, 9.554], [2.55, 5.455, 9.975], [3.01, 3.944, 6.637], [10.464, 6.344, 6.786], [6.355, 4.455, 5.422], [4.367, 0.51, 7.2], [9.427, 4.587, 11.708], [4.482, 1.989, 16.264], [6.115, 6.466, 9.23], [2.219, 2.569, 6.948], [7.271, 3.165, 5.837], [0.408, 1.884, 9.128], [4.944, 7.59, 9.155], [9.401, 7.14, 5.78], [5.075, 1.674, 8.102], [0.772, 9.769, 19.123], [9.543, 9.736, 22.997], [2.559, 3.963, 19.234], [7.829, 5.04, 17.833], [6.042, 8.272, 21.604], [3.877, 5.75, 16.059], [2.542, 0.495, 21.417], [2.543, 3.02, 21.606], [7.793, 0.529, 23.373], [6.137, 5.858, 19.226], [0.908, 1.727, 19.771], [7.939, 7.508, 17.047], [7.792, 7.154, 21.894], [4.291, 5.78, 23.365], [5.445, 6.42, 17.279], [7.693, 3.011, 18.056], [2.543, 9.737, 22.999], [4.294, 8.588, 23.425], [9.541, 0.49, 21.414], [2.433, 0.259, 19.361], [7.675, 6.918, 19.767], [3.175, 4.213, 16.943], [4.283, 1.707, 19.781], [9.584, 0.195, 16.979], [6.359, 1.341, 15.584], [4.293, 0.53, 23.369], [2.543, 8.27, 21.606], [2.807, 7.071, 17.406], [6.043, 5.746, 21.412], [2.434, 5.938, 19.228], [4.292, 1.905, 21.898], [9.542, 3.015, 21.609], [6.043, 4.489, 22.994], [7.79, 3.34, 23.424], [4.291, 7.156, 21.896], [1.796, 8.142, 15.889], [7.792, 8.588, 23.42], [9.613, 0.425, 19.001], [7.787, 0.298, 14.766], [0.794, 3.337, 23.424], [7.918, 2.605, 16.079], [6.044, 9.738, 22.997], [9.544, 8.267, 21.606], [0.79, 5.778, 23.374], [6.242, 0.305, 19.415], [4.306, 6.747, 19.673], [9.546, 5.739, 21.413], [1.002, 3.12, 18.142], [2.537, 5.744, 21.415], [4.293, 3.339, 23.423], [2.099, 6.168, 15.045], [7.266, 6.041, 15.955], [0.792, 7.15, 21.899], [0.489, 5.068, 17.68], [4.227, 2.834, 18.131], [9.581, 2.547, 18.343], [0.793, 8.586, 23.425], [7.792, 5.781, 23.365], [4.386, 9.798, 19.123], [2.542, 4.488, 22.997], [7.791, 1.902, 21.899], [0.848, 6.914, 19.745], [5.623, 9.745, 15.875], [0.793, 1.902, 21.898], [6.042, 3.022, 21.603], [7.884, 9.806, 19.082], [7.678, 1.814, 19.798], [4.216, 7.693, 15.122], [6.045, 0.496, 21.417], [9.543, 4.487, 22.997], [0.79, 0.527, 23.369], [6.281, 1.458, 17.746], [0.425, 6.931, 12.174], [4.655, 4.675, 12.74], [9.583, 1.473, 15.045], [1.901, 8.672, 13.855], [5.004, 9.398, 13.311], [2.583, 1.398, 15.685], [8.935, 5.473, 15.186], [5.861, 2.434, 13.96], [2.093, 2.494, 12.459], [2.408, 6.769, 12.91], [0.389, 4.87, 15.481], [10.526, 7.766, 16.493], [2.696, 9.759, 16.6], [5.414, 4.752, 15.139], [4.497, 8.559, 17.456], [5.801, 3.924, 18.789], [2.446, 1.639, 17.83], [8.757, 9.014, 15.728], [0.784, 2.759, 16.028], [9.499, 6.753, 18.478]]}, "run_times": ["melt and quench of 2 cells with the learned potential PET-MAD, 64 runs (164 atoms): 2,047 to 5,212 s each on 4 vCPUs (AMD EPYC, Intel Xeon).", "r²SCAN relaxation, 128 runs (164 atoms): 135 to 1,045 s each on 16 vCPUs (AMD EPYC, Intel Xeon).", "HSE06 single point, 4 runs (164 atoms): 810 to 1,024 s each on 16 vCPUs (Intel Xeon)."]}